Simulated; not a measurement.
{"formula": "RbScPuBr6", "space_group": "P-31c", "property": "refractive index and optical absorption", "method": {"name": "r²SCAN+rVV10 by independent particles, moved to HSE06's gap, without excitons, local fields, phonons or spin–orbit coupling", "program": "dft", "known_error": "We have no test on magnets, and in our tests on 54 other crystals with direct gaps over 1.2 eV, it missed the refractive index measured below the gap by 3% on average."}, "notes": ["In a magnet one shift for all transitions is crude, and those within an ion's own shell, which colour many such crystals, are missing. Its magnetic order, with its orbitals, has less symmetry than the given structure, and so adds to any difference between polarisations. Domains, or warmth, would average that part out. With Pu, spin–orbit coupling could lower the edge by anything from almost nothing to about 1.2 eV, and no value from this spectrum is corrected for that. If p, d or f levels of Pu form a band edge, spin–orbit coupling mixes them, which can brighten a weak or forbidden transition, though not one that parity forbids, and can shrink the spread between polarisations. r²SCAN+rVV10 misplaces the f levels of Pu, so the transitions from or to them are unreliable.", "Spin–orbit coupling, which is left out, splits a partly filled f shell, and may change the gap and this spectrum markedly.", "The onsets share the error of HSE06's gap. We have no test on such magnets, and in our tests on four magnetic dioxides of actinides HSE06 missed the measured gap by 0.3 eV on average.", "Coordinates of k are in the reciprocal axes of the conventional cell.", "The remaining notes are on the crystal's structure and ground state.", "A partly filled 5f shell has several states in r²SCAN, and a calculation can end in one that is up to 0.1 eV per atom above the lowest, with another gap and another ranking of the magnetic orders.", "r²SCAN puts the filled 5f levels of plutonium too high and the empty ones too low, so the real gap may be much wider than r²SCAN's, as it was by 1.5 to 2 eV in our tests of three dioxides.", "r²SCAN+rVV10 can choose the wrong magnetic order, or give one to a crystal that really has none."], "caution": "Some of these results are doubtful; see the notes after them.", "values": {"refractive_index_at_long_wavelengths": 2.22, "electronic_permittivity": 4.95, "refractive_index_at_589_nm": 1.8, "refractive_index_at_589_nm_by_polarisation": {"across c": 1.76, "along c": 1.89}, "birefringence_at_long_wavelengths": 0.967, "birefringence_at_589_nm": 0.386, "abbe_number": null, "onset_of_direct_absorption_at_1_per_μm_eV": 0.84, "onset_above_band_gap_eV": 0.05, "onset_of_direct_absorption_at_10_per_μm_eV": 0.86, "direct_absorption_at_589_nm_per_μm": 1.2, "efficiency_of_an_ideal_solar_cell_0.5_μm_thick_by_direct_absorption_percent": 19.9}, "structure": {"cell": {"a": 7.275, "c": 14.495}, "sites": [["Rb", "2b", 0, 0, 0], ["Sc", "2c", "1/3", "2/3", 0.25], ["Pu", "2d", "2/3", "1/3", 0.25], ["Br", "12i", 0.0259, 0.3806, 0.1389]], "relaxed_in": "r²SCAN+rVV10", "starting_structure": "a calculated one from the Alexandria database"}, "ground_state": {"method": "r²SCAN+rVV10", "program": "dft", "energy_above_hull_meV_per_atom": 33, "magnetic_order": "ferromagnetic", "kind_of_order_is_decided_in_this_method": false}, "notes_on_the_results": {"notes": ["Every transition is moved up by 0.42 eV, which makes the least direct gap 0.84 eV, as in HSE06. The band gap in HSE06 is 0.80 eV, and without phonons nothing is absorbed between the two.", "The transition across r²SCAN+rVV10's least direct gap, at a point near k = (0.47, −0.23, 0.49), is weak: its Kane energy 2|p|²/m is 0.07 eV, as a mean over polarisations (0.11 across c and 0.00 along c). That is summed over the 2 transitions within about 0.03 eV of the lowest. No transition at that point up to 3.0 eV higher has a mean Kane energy of 1 eV. But absorption is strong just above that gap, so the transition across the least direct gap doesn't describe the edge.", "Some polarisation reaches 1 per μm at 0.84 eV, and at 1.52 eV all of them do, a spread of 0.67 eV. By axis, it is first reached at 0.84 eV across c and 1.52 eV along c. In between, the strongest absorption falls back to 1.3 per μm, at 1.42 eV.", "Up to 8 eV, the mean ε₂, smoothed by 0.1 eV, has 6 peaks, of which the lowest in energy and the most prominent are 7.5 at 0.9 eV, 2.7 at 5.4 eV, 3.0 at 6.7 eV and 4.2 at 7.7 eV.", "Light of 589 nm lies above the direct gap, so the index there is the real part of a complex one, which we haven't tested and which can change fast with the wavelength. The mean index rises by 0.0580 from 656 to 486 nm, for an Abbe number of 13.9, which doesn't count, since the crystal absorbs at or near those wavelengths.", "Sunlight (AM1.5G) offers 54.7 mA/cm² above the band gap of 0.80 eV, of which a film 500 nm thick on a mirror, with no reflection at its front, absorbs 42.6. With only the radiative loss of a perfect absorber with that gap, a film's efficiency would be 19.9%.", "The order of its spins splits polarisations that the given structure makes alike, so the spread of the onsets is unsure, and the birefringence may owe something to that order.", "The remaining notes are on the crystal's structure and ground state.", "The ground state's moments on plutonium are the spins alone, without the orbital moments that spin–orbit coupling brings. The real moments on plutonium, and their order, may be quite different, or they may vanish.", "The magnetic order is undecided, since the lowest states are too close to rank with confidence.", "A distortion to a lower symmetry strains the crystal by up to 2.1% and shifts atoms by up to 0.08 Å, which is averaged out in the structure that is given."]}, "run_times": {"this_property": ["HSE06 single point with band energies, 2 runs (18 atoms, 12 k-points, bands at 9 k-points, spin-polarised): 16 to 20 min each on 32 vCPUs (Intel Xeon).", "PBEsol+U single point, 2 runs (18 atoms, 4 k-points, spin-polarised): 28 to 41 s each on 4 vCPUs (Intel Xeon).", "PBEsol+U search for the lowest filling of the orbitals (18 atoms, 4 k-points, spin-polarised, light settings): 45 s on 4 vCPUs (Intel Xeon).", "r²SCAN+rVV10 single point with independent-particle optics, 2 runs (18 atoms, 60 k-points, spin-polarised): 4.2 min (1 k-point for the optics, 59 empty bands) and 27 min (146 empty bands, k·p interpolation between the k-points) on 16 vCPUs.", "Together these used 28 vCPU-hours."]}}